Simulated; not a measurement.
{"series": "Core levels after a step on hydroxylated hexagonal La₂O₃(0001), with 10.0 OH per nm²: first a precursor of Hf binds at O–H and loses NMe₂ as HNMe₂; and in this step the grafted group loses NMe₂ as HNMe₂ to another O–H", "what_changes": "the rest of the precursor", "about": "These values are gathered from the members' own records, and the series may have further members that aren't given here. A pair of members is compared in the methods that have both. The methods disagree on it if two put it in opposite orders, each by more than any stated margin, and it's otherwise too close to tell if one is within that margin. Signs are counted likewise. A percentage is null where the mean size is within the margin. Agreement between methods doesn't show that they're right.", "quantities": [{"quantity": "Hf 4f7/2 binding energy from the clean face's vacuum level, in eV", "methods_and_checks": ["Plane-wave PAW DFT in VASP 6.6.1, as the difference of total energies with and without a core hole, corrected on a surface for the hole's periodic images. Each functional takes the same structure, which r²SCAN+rVV10 in our DFT code relaxed, mostly from a learned potential's proposal. Each element's binding energies are tied to one measured line, so the functionals' agreement on their size shows little, and it's their changes between members that test them. The runs have a frozen core, and on our test molecules r²SCAN's 2p shifts of Al, Si, P and S were on average 6 to 7% larger than all-electron PySCF's, by up to 0.6 eV, and some metals' were off by as large a share or more. A small shift whose initial- and final-state parts nearly cancel can be off by a larger one. A member with unlike atoms of an element gives the sort that its note names. Unless the quantity names an element, that atom can be of another element from one member to the next, as the one that binds comes first. Outside metals each face has its own zero, its vacuum level, so a change of binding energy between faces includes that of their potentials, and spectra wouldn't show it as it stands. Members can differ in their site and coverage, and their own records have the known errors."], "members": [{"member": "Hf(NMe₂)₄", "note": "4f7/2 of Hf in C4H12HfN2, bonded to 2 N, and to 3 O of the surface; its own record has a doubt; its sort is unchecked against measurements. Its energy was slow to settle, as La₂O₃'s is without a hole too.", "r²SCAN": 18.47, "HSE06": 18.46, "PBEsol": 18.2}, {"member": "HfCp(NMe₂)₃", "note": "4f7/2 of Hf in C7H11HfN, bonded to N and 5 C, and to 2 O of the surface; its own record has a doubt; its sort is unchecked against measurements. Its energy was slow to settle, as La₂O₃'s is without a hole too.", "r²SCAN": 19.24, "HSE06": 19.22, "PBEsol": 18.99}], "agreement": {"margin": 0.1, "all methods": {"on_each_member's_sign": {"agree": 2, "disagree": 0}, "on_each_pair's_order": {"agree": 1, "disagree": 0}}, "HSE06 against r²SCAN": {"on_each_member's_sign": {"agree": 2, "disagree": 0}, "on_each_pair's_order": {"agree": 1, "disagree": 0}, "mean_difference": -0.015, "mean_absolute_difference_as_percent_of_the_mean_size": 0.1, "mean_absolute_difference_in_changes_between_members_as_percent_of_their_mean_size": 1.3}, "PBEsol against r²SCAN": {"on_each_member's_sign": {"agree": 2, "disagree": 0}, "on_each_pair's_order": {"agree": 1, "disagree": 0}, "mean_difference": -0.26, "mean_absolute_difference_as_percent_of_the_mean_size": 1.4, "mean_absolute_difference_in_changes_between_members_as_percent_of_their_mean_size": 2.6}}}, {"quantity": "N 1s binding energy from the clean face's vacuum level, in eV", "methods_and_checks": ["Plane-wave PAW DFT in VASP 6.6.1, as the difference of total energies with and without a core hole, corrected on a surface for the hole's periodic images. Each functional takes the same structure, which r²SCAN+rVV10 in our DFT code relaxed, mostly from a learned potential's proposal. Each element's binding energies are tied to one measured line, so the functionals' agreement on their size shows little, and it's their changes between members that test them. The runs have a frozen core, and on our test molecules r²SCAN's 2p shifts of Al, Si, P and S were on average 6 to 7% larger than all-electron PySCF's, by up to 0.6 eV, and some metals' were off by as large a share or more. A small shift whose initial- and final-state parts nearly cancel can be off by a larger one. A member with unlike atoms of an element gives the sort that its note names. Unless the quantity names an element, that atom can be of another element from one member to the next, as the one that binds comes first. Outside metals each face has its own zero, its vacuum level, so a change of binding energy between faces includes that of their potentials, and spectra wouldn't show it as it stands. Members can differ in their site and coverage, and their own records have the known errors."], "members": [{"member": "Hf(NMe₂)₄", "note": "1s of N in C4H12HfN2, bonded to 2 C and Hf; its own record has a doubt; its sort is unchecked against measurements. Its energy was slow to settle, as La₂O₃'s is without a hole too.", "r²SCAN": 400.96, "HSE06": 401.01, "PBEsol": 401.08}, {"member": "HfCp(NMe₂)₃", "note": "1s of N in C7H11HfN, bonded to 2 C and Hf; its own record has a doubt; its sort is unchecked against measurements. Its energy was slow to settle, as La₂O₃'s is without a hole too.", "r²SCAN": 401.95, "HSE06": 402.01, "PBEsol": 402.09}], "agreement": {"margin": 0.1, "all methods": {"on_each_member's_sign": {"agree": 2, "disagree": 0}, "on_each_pair's_order": {"agree": 1, "disagree": 0}}, "HSE06 against r²SCAN": {"on_each_member's_sign": {"agree": 2, "disagree": 0}, "on_each_pair's_order": {"agree": 1, "disagree": 0}, "mean_difference": 0.055, "mean_absolute_difference_as_percent_of_the_mean_size": 0.0, "mean_absolute_difference_in_changes_between_members_as_percent_of_their_mean_size": 1.0}, "PBEsol against r²SCAN": {"on_each_member's_sign": {"agree": 2, "disagree": 0}, "on_each_pair's_order": {"agree": 1, "disagree": 0}, "mean_difference": 0.13, "mean_absolute_difference_as_percent_of_the_mean_size": 0.0, "mean_absolute_difference_in_changes_between_members_as_percent_of_their_mean_size": 2.0}}}, {"quantity": "C 1s binding energy from the clean face's vacuum level, in eV", "methods_and_checks": ["Plane-wave PAW DFT in VASP 6.6.1, as the difference of total energies with and without a core hole, corrected on a surface for the hole's periodic images. Each functional takes the same structure, which r²SCAN+rVV10 in our DFT code relaxed, mostly from a learned potential's proposal. Each element's binding energies are tied to one measured line, so the functionals' agreement on their size shows little, and it's their changes between members that test them. The runs have a frozen core, and on our test molecules r²SCAN's 2p shifts of Al, Si, P and S were on average 6 to 7% larger than all-electron PySCF's, by up to 0.6 eV, and some metals' were off by as large a share or more. A small shift whose initial- and final-state parts nearly cancel can be off by a larger one. A member with unlike atoms of an element gives the sort that its note names. Unless the quantity names an element, that atom can be of another element from one member to the next, as the one that binds comes first. Outside metals each face has its own zero, its vacuum level, so a change of binding energy between faces includes that of their potentials, and spectra wouldn't show it as it stands. Members can differ in their site and coverage, and their own records have the known errors."], "members": [{"member": "Hf(NMe₂)₄", "note": "1s of C in C4H12HfN2, bonded to 3 H and N; its own record has a doubt; its sort is unchecked against measurements. Its energy was slow to settle, as La₂O₃'s is without a hole too.", "r²SCAN": 289.33, "HSE06": 289.38, "PBEsol": 289.25}, {"member": "HfCp(NMe₂)₃", "note": "1s of C in C7H11HfN, bonded to H, 2 C and Hf; its own record has a doubt; its sort is unchecked against measurements. Its energy was slow to settle, as La₂O₃'s is without a hole too.", "r²SCAN": 288.78, "HSE06": 288.89, "PBEsol": 288.79}], "agreement": {"margin": 0.1, "all methods": {"on_each_member's_sign": {"agree": 2, "disagree": 0}, "on_each_pair's_order": {"agree": 1, "disagree": 0}}, "HSE06 against r²SCAN": {"on_each_member's_sign": {"agree": 2, "disagree": 0}, "on_each_pair's_order": {"agree": 1, "disagree": 0}, "mean_difference": 0.08, "mean_absolute_difference_as_percent_of_the_mean_size": 0.0, "mean_absolute_difference_in_changes_between_members_as_percent_of_their_mean_size": 10.9}, "PBEsol against r²SCAN": {"on_each_member's_sign": {"agree": 2, "disagree": 0}, "on_each_pair's_order": {"agree": 1, "disagree": 0}, "mean_difference": -0.035, "mean_absolute_difference_as_percent_of_the_mean_size": 0.0, "mean_absolute_difference_in_changes_between_members_as_percent_of_their_mean_size": 16.4}}}, {"quantity": "shift from the substrate's own line, of a surface atom that the species has changed, in eV", "methods_and_checks": ["Plane-wave PAW DFT in VASP 6.6.1, as the difference of total energies with and without a core hole, corrected on a surface for the hole's periodic images. Each functional takes the same structure, which r²SCAN+rVV10 in our DFT code relaxed, mostly from a learned potential's proposal. Each element's binding energies are tied to one measured line, so the functionals' agreement on their size shows little, and it's their changes between members that test them. The runs have a frozen core, and on our test molecules r²SCAN's 2p shifts of Al, Si, P and S were on average 6 to 7% larger than all-electron PySCF's, by up to 0.6 eV, and some metals' were off by as large a share or more. A small shift whose initial- and final-state parts nearly cancel can be off by a larger one. A member with unlike atoms of an element gives the sort that its note names. Unless the quantity names an element, that atom can be of another element from one member to the next, as the one that binds comes first. Outside metals each face has its own zero, its vacuum level, so a change of binding energy between faces includes that of their potentials, and spectra wouldn't show it as it stands. Members can differ in their site and coverage, and their own records have the known errors."], "members": [{"member": "Hf(NMe₂)₄", "note": "1s of surface O bonded to 2 La, and to Hf of the species; its own record has a doubt; its sort is unchecked against measurements. Its energy was slow to settle, as La₂O₃'s is without a hole too.", "r²SCAN": 0.44, "HSE06": 0.47, "PBEsol": 0.35}, {"member": "HfCp(NMe₂)₃", "note": "1s of surface O bonded to 2 La, and to Hf of the species; its own record has a doubt; its sort is unchecked against measurements. Its energy was slow to settle, as La₂O₃'s is without a hole too.", "r²SCAN": 1.02, "HSE06": 1.05, "PBEsol": 0.93}], "agreement": {"margin": 0.1, "all methods": {"on_each_member's_sign": {"agree": 2, "disagree": 0}, "on_each_pair's_order": {"agree": 1, "disagree": 0}}, "HSE06 against r²SCAN": {"on_each_member's_sign": {"agree": 2, "disagree": 0}, "on_each_pair's_order": {"agree": 1, "disagree": 0}, "mean_difference": 0.03, "mean_absolute_difference_as_percent_of_the_mean_size": 4.1, "mean_absolute_difference_in_changes_between_members_as_percent_of_their_mean_size": 0.0}, "PBEsol against r²SCAN": {"on_each_member's_sign": {"agree": 2, "disagree": 0}, "on_each_pair's_order": {"agree": 1, "disagree": 0}, "mean_difference": -0.09, "mean_absolute_difference_as_percent_of_the_mean_size": 12.3, "mean_absolute_difference_in_changes_between_members_as_percent_of_their_mean_size": 0.0}}}]}